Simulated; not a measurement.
{"formula": "DySI", "space_group": "Pmmn", "property": "lattice thermal conductivity", "of": {"temperature_K": 300}, "method": {"name": "the phonons' Boltzmann equation with three-phonon, four-phonon and isotope scattering, and wave-like tunnelling between branches, on forces from r²SCAN+rVV10", "program": "Our DFT code, phono3py 4.13 and FourPhonon 1.3, with our own scripts for the force constants", "known_error": "In our test of r²SCAN+rVV10 near 300 K on 14 crystals of layers or chains, and none of molecules, it was typically a factor of 1.4 from the measured value, and mostly too high."}, "notes": ["The crystal is taken as perfectly ordered, and any mixing of its elements on one kind of site, as in a solid solution, would usually lower the conductivity, and greatly if their masses differ widely.", "The conductivity is a mean over directions, for the perfect lattice as it is at 0 K, whether or not that survives to this temperature.", "The force constants were fitted to the forces in 156 randomly displaced supercells, with Born charges found by perturbation theory in our DFT code with r²SCAN.", "Across weak bonds the value is the least sure: in three layered crystals, other random supercells moved it by 11 to 24%, and the ratio of the best direction to the worst by up to 37%.", "The strongest bonds set the cubic forces' share, which says little of a loosely held atom.", "The carriers' medians are weighted by the heat that each mode carries, and that of the free path needn't be the product of the other two. These medians follow whichever modes still carry the heat, so more scattering can raise them.", "The carriers' speed along a direction is only its part that way, and the figures that name no direction are of the mean.", "Branches are counted from the lowest at each wavevector.", "The phonons' mesh has 1,989 wavevectors, and a listed mode's share of the heat is that of all its equivalent wavevectors together. The modes nearest Γ also stand for the longer waves that the mesh misses, so their shares, and those of the lowest frequencies, depend on the mesh. The four-phonon rates are sampled at random, so the lifetime and share of a mode that is scattered mostly that way can be far off.", "Tunnelling between branches is in the conductivity, and is left out of the shares of the heat and of the medians.", "The grains' walls are taken to scatter every phonon. The values by axis within one grain have the bulk crystal's tunnelling.", "The 4f levels of Dy, which scatter phonons and hold heat in a real crystal, are left out.", "Wavevectors q are in the reciprocal axes of the conventional cell.", "Our tests of these vibrations against measurement had no crystal with a partly filled 4f shell in the core.", "The values leave out spin–orbit coupling.", "The remaining notes are on the crystal's structure and ground state.", "Dy is calculated as trivalent, with its 4f electrons held in the core, so their moment and levels are left out. Its PAW file is pslibrary's, regenerated with an added f projector that was set by agreement with VASP.", "The gap in r²SCAN+rVV10 is usually too narrow, but the 4f levels that are left out, above all Pr's and Tb's, can really lie inside a wide gap, and make the real one narrower still.", "With spin–orbit coupling a gap in r²SCAN+rVV10 is usually too narrow, so it needn't be nearer the real one than the gap without.", "The ground state's values with spin–orbit coupling are our DFT code's without it, plus the changes that VASP finds in r²SCAN, since our DFT code can't add it with our PAW files that hold 4f electrons in the core."], "caution": "The crystal's structure or ground state is in some doubt; see the notes after the results.", "values": {"conductivity_W_per_m_K": 2.2, "conductivity_by_axis_W_per_m_K": {"a": 3.4, "b": 2.9, "c": 0.44}, "isotopically_pure_conductivity_W_per_m_K": 2.3, "conductivity_in_100_nm_grains_W_per_m_K": 1.8, "conductivity_by_axis_within_one_100_nm_grain_W_per_m_K": {"a": 2.6, "b": 2.4, "c": 0.34}, "frequency_below_which_heat_is_carried_in_100_nm_grains_cm-1": {"50%": 62, "90%": 238}, "percent_of_heat_by_the_lowest_three_branches_in_100_nm_grains": 34, "lattice_thermal_diffusivity_mm2_per_s": 1.9, "isochoric_heat_capacity_MJ_per_m3_K": 1.16, "heat_carriers": {"median_free_path_nm": 10, "median_speed_km_per_s": 1.5, "median_lifetime_ps": 8.0, "percent_of_heat_capacity_that_carries_half_the_heat": 7.7}, "heat_carriers_along_the_best_direction": {"median_speed_km_per_s": 1.3, "median_lifetime_ps": 9.2, "percent_of_heat_capacity_that_carries_half_the_heat": 3.6}, "heat_carriers_along_the_worst_direction": {"median_speed_km_per_s": 0.81, "median_lifetime_ps": 13, "percent_of_heat_capacity_that_carries_half_the_heat": 0.62}, "frequency_below_which_heat_is_carried_cm-1": {"50%": 54, "90%": 228}, "percent_of_heat_by_frequency_cm-1": {"0 to 50": 46, "50 to 100": 29, "100 to 150": 12, "150 to 200": 0, "200 to 250": 7, "250 to 300": 4, "over 300": 3}, "percent_of_heat_by_branch": {"1": 9, "2": 18, "3": 18, "4": 8, "5": 7, "6": 6, "7 to 18": 34}, "modes_that_carry_the_most_heat": [{"branch": 2, "at": "q = (1/17, 0, 0)", "equivalent_wavevectors": 2, "frequency_cm-1": 10, "speed_km_per_s": 2.0, "lifetime_ps": 430, "percent_of_heat": 3.3}, {"branch": 3, "at": "q = (1/17, 0, 0)", "equivalent_wavevectors": 2, "frequency_cm-1": 17, "speed_km_per_s": 3.5, "lifetime_ps": 120, "percent_of_heat": 2.6}, {"branch": 2, "at": "q = (0, 1/13, 0)", "equivalent_wavevectors": 2, "frequency_cm-1": 10, "speed_km_per_s": 2.0, "lifetime_ps": 340, "percent_of_heat": 2.6}, {"branch": 2, "at": "q = (1/17, 0, 1/9)", "equivalent_wavevectors": 4, "frequency_cm-1": 12, "speed_km_per_s": 1.9, "lifetime_ps": 120, "percent_of_heat": 1.2}, {"branch": 2, "at": "q = (1/17, 1/13, 0)", "equivalent_wavevectors": 4, "frequency_cm-1": 15, "speed_km_per_s": 2.0, "lifetime_ps": 89, "percent_of_heat": 1.2}, {"branch": 2, "at": "q = (1/17, 1/13, 1/9)", "equivalent_wavevectors": 8, "frequency_cm-1": 17, "speed_km_per_s": 2.0, "lifetime_ps": 51, "percent_of_heat": 1.1}, {"branch": 3, "at": "q = (1/17, 0, 1/9)", "equivalent_wavevectors": 4, "frequency_cm-1": 18, "speed_km_per_s": 3.2, "lifetime_ps": 34, "percent_of_heat": 1.1}, {"branch": 3, "at": "q = (1/17, 1/13, 1/9)", "equivalent_wavevectors": 8, "frequency_cm-1": 24, "speed_km_per_s": 2.6, "lifetime_ps": 14, "percent_of_heat": 0.6}], "heat_capacity_weighted_anharmonic_linewidth_percent_of_frequency": 1.9, "cubic_forces_at_classical_thermal_displacements_percent_of_harmonic": 19, "four_phonon_percent_of_heat_carrying_phonons_scattering": 23, "tunnelling_percent_of_conductivity": 3}, "structure": {"origin_choice": 2, "cell": {"a": 4.158, "b": 5.33, "c": 9.15}, "sites": [["Dy", "2a", 0.25, 0.25, 0.1219], ["S", "2b", 0.25, 0.75, 0.0717], ["I", "2b", 0.25, 0.75, 0.6379]], "relaxed_in": "r²SCAN+rVV10", "starting_structure": "a calculated one from the Materials Project"}, "ground_state": {"method": "r²SCAN+rVV10", "program": "our DFT code", "energy_above_hull_meV_per_atom": 0, "magnetic_order_without_4f_moments": "none"}, "notes_on_the_results": {"notes": ["The conductivity would be 42% higher without four-phonon scattering, and 1% lower in the relaxation-time approximation.", "Our own correction for the longest sound waves, which phono3py's mesh samples poorly, gives 7% of the conductivity.", "Tunnelling isn't calculated again for the mean values without four-phonon scattering, with one isotope of each element and in grains, but is held at 0.06 W/(m K).", "By the fitted force constants, the lowest optical mode at Γ is 37 cm⁻¹, moving the atoms mostly along b, with 60% of its kinetic energy on I and 34% on Dy; and the lowest mode of the waves that double the cell, at q = (0, 0, 1/2), is 20 cm⁻¹, moving the atoms mostly along b, with 73% of its kinetic energy on Dy, 14% on S and 13% on I. Under 40 cm⁻¹ the fit can be off by tens of cm⁻¹, and can hide a weak instability.", "A separate calculation of its harmonic spectrum, by frozen waves, found no imaginary mode at its own wavevectors.", "The remaining notes are on the crystal's structure and ground state.", "The ground state's band edges weren't searched for again with spin–orbit coupling, so its gap with that may be too wide."]}, "run_times": {"this_property": ["Drawing of randomly displaced supercells: 1 s on 4 vCPUs (Intel Xeon).", "Our DFT code, r²SCAN+rVV10 single point, 108 runs: from 12 s (18 atoms, 6 k-points) to 30 s (24 atoms, 2×2×2 k-mesh) on 4 vCPUs (AMD EPYC), summing to 38 min.", "Our DFT code, r²SCAN+rVV10 single point, 52 runs (30 atoms): from 10 s (6 k-points) to 24 s (2×2×2 k-mesh) on 16 vCPUs (AMD EPYC), summing to 11 min.", "Our DFT code, r²SCAN DFPT permittivity and Born charges with their ground state (6 atoms, 105 k-points, 192-point k-mesh for the field's response in a reduced basis, 480-point k-mesh for the sum of the electric susceptibility): 70 s on 16 vCPUs (AMD EPYC).", "phono3py and FourPhonon, phonon Boltzmann transport with three-phonon scattering and randomly sampled four-phonon processes, after a fit of force constants to given forces (6 atoms, 1,989 three-phonon q-points): 4.2 min on 16 vCPUs (AMD EPYC).", "Together these used 7.0 vCPU-hours."]}}